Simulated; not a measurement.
{"series": "Ti adatoms on metals' fcc (100) faces", "what_changes": "the substrate's metal", "about": "These values are gathered from the members' own records, and the series may have further members that aren't given here. A pair of members is compared in the methods that have both. The methods disagree on it if two put it in opposite orders, each by more than any stated margin, and it's otherwise too close to tell if one is within that margin. Signs are counted likewise. A percentage is null where the mean size is within the margin. Agreement between methods doesn't show that they're right.", "quantities": [{"quantity": "barrier for hopping, in the easiest direction, in eV", "methods_and_checks": ["Plane-wave PAW in the DFT code. Sites and paths were searched on a learned potential that was corrected to each member's first method, and were converged in every semilocal one, while any hybrid's values are single points. A barrier for hopping is the highest saddle on the lowest route that was found from the adatom's lowest site to a copy of it, less that site's energy. On flat faces, mostly of metals, r²SCAN+rVV10's barriers have a median error of 26% against 87 measurements, which misses our mark of 20%."], "members": [{"member": "Al(100)", "note": "Its own record lists a doubt.", "r²SCAN+rVV10": 0.805, "PBEsol": 0.794, "RPBE": 0.788}, {"member": "fcc Co(100)", "RPBE": 0.37, "r²SCAN+rVV10": 0.275}, {"member": "Ni(100)", "RPBE": 0.607, "r²SCAN+rVV10": 0.526}, {"member": "Cu(100)", "r²SCAN+rVV10": 0.381, "PBEsol": 0.55, "RPBE": 0.446}, {"member": "Rh(100)", "note": "Its own record lists a doubt.", "r²SCAN+rVV10": 0.715, "PBEsol": 0.726, "RPBE": 0.67}, {"member": "Pd(100)", "note": "Its own record lists a doubt, and the adatom is only metastable on the surface. A rearranged structure has an adsorption energy of -8.11 eV in PBEsol.", "PBEsol": 1.322, "r²SCAN+rVV10": 1.344, "RPBE": 1.298}, {"member": "Ag(100)", "r²SCAN+rVV10": 0.559, "PBEsol": 0.69, "RPBE": 0.589}, {"member": "Ir(100)", "r²SCAN+rVV10": 1.021, "PBEsol": 1.007, "RPBE": 0.928}, {"member": "Pt(100)", "note": "Its own record lists a doubt, and the adatom is only metastable on the surface.", "r²SCAN+rVV10": 1.442, "PBEsol": 1.373, "RPBE": 1.314}, {"member": "Au(100)", "note": "Its own record lists a doubt, and the adatom is only metastable on the surface. A rearranged structure has an adsorption energy of -5.16 eV in r²SCAN+rVV10.", "r²SCAN+rVV10": 1.076, "PBEsol": 1.237, "RPBE": 1.114}], "agreement": {"margin": 0.02, "RPBE against r²SCAN+rVV10": {"on_each_member's_sign": {"agree": 10, "disagree": 0}, "on_each_pair's_order": {"agree": 43, "disagree": 0, "too_close_to_tell": 2}, "mean_difference": -0.002, "mean_absolute_difference_as_percent_of_the_mean_size": 7.8, "mean_absolute_difference_in_changes_between_members_as_percent_of_their_mean_size": 19.0}, "PBEsol against r²SCAN+rVV10": {"on_each_member's_sign": {"agree": 8, "disagree": 0}, "on_each_pair's_order": {"agree": 28, "disagree": 0}, "mean_difference": 0.0445, "mean_absolute_difference_as_percent_of_the_mean_size": 8.0, "mean_absolute_difference_in_changes_between_members_as_percent_of_their_mean_size": 24.0}}}, {"quantity": "barrier for exchange with a surface atom, in eV", "methods_and_checks": ["Plane-wave PAW in the DFT code. Sites and paths were searched on a learned potential that was corrected to each member's first method, and were converged in every semilocal one, while any hybrid's values are single points. In an exchange the adatom takes a surface atom's place, and that atom becomes the adatom. On flat faces, mostly of metals, r²SCAN+rVV10's barriers have a median error of 26% against 87 measurements, which misses our mark of 20%."], "members": [{"member": "Al(100)", "note": "Its own record lists a doubt.", "r²SCAN+rVV10": 0.424, "PBEsol": 0.194, "RPBE": 0.176}, {"member": "Ni(100)", "RPBE": 0.936, "r²SCAN+rVV10": 1.173}, {"member": "Cu(100)", "r²SCAN+rVV10": 0.888, "PBEsol": 0.769, "RPBE": 0.613}, {"member": "Rh(100)", "note": "Its own record lists a doubt.", "r²SCAN+rVV10": 1.261, "PBEsol": 1.359, "RPBE": 1.088}, {"member": "Pd(100)", "note": "Its own record lists a doubt, and the adatom is only metastable on the surface. A rearranged structure has an adsorption energy of -8.11 eV in PBEsol.", "PBEsol": 0.472, "r²SCAN+rVV10": 0.384, "RPBE": 0.265}, {"member": "Ag(100)", "r²SCAN+rVV10": 0.566, "PBEsol": 0.528, "RPBE": 0.312}, {"member": "Ir(100)", "r²SCAN+rVV10": 1.602, "PBEsol": 1.725, "RPBE": 1.385}, {"member": "Pt(100)", "note": "Its own record lists a doubt, and the adatom is only metastable on the surface.", "r²SCAN+rVV10": 0.543, "PBEsol": 0.634, "RPBE": 0.382}, {"member": "Au(100)", "note": "Its own record lists a doubt, and the adatom is only metastable on the surface. A rearranged structure has an adsorption energy of -5.16 eV in r²SCAN+rVV10.", "r²SCAN+rVV10": 0.146, "PBEsol": 0.114, "RPBE": 0.026}], "agreement": {"margin": 0.02, "RPBE against r²SCAN+rVV10": {"on_each_member's_sign": {"agree": 9, "disagree": 0}, "on_each_pair's_order": {"agree": 34, "disagree": 2}, "mean_difference": -0.2, "mean_absolute_difference_as_percent_of_the_mean_size": 25.8, "mean_absolute_difference_in_changes_between_members_as_percent_of_their_mean_size": 12.3}, "PBEsol against r²SCAN+rVV10": {"on_each_member's_sign": {"agree": 8, "disagree": 0}, "on_each_pair's_order": {"agree": 26, "disagree": 2}, "mean_difference": -0.00237, "mean_absolute_difference_as_percent_of_the_mean_size": 14.1, "mean_absolute_difference_in_changes_between_members_as_percent_of_their_mean_size": 25.4}}}, {"quantity": "adsorption energy, in eV", "methods_and_checks": ["Plane-wave PAW in the DFT code. Sites and paths were searched on a learned potential that was corrected to each member's first method, and were converged in every semilocal one, while any hybrid's values are single points. An adsorption energy is from the clean slab and the free atom, and is negative where the atom binds. Against 26 measured adsorption energies of metal atoms, nearly all on metals, r²SCAN+rVV10's median error is 26% (0.53 eV; always guessing the measured median gives 15%), and it binds too strongly in 21. That misses our mark of 10%."], "members": [{"member": "Al(100)", "note": "Its own record lists a doubt.", "r²SCAN+rVV10": -3.483, "PBEsol": -4.397, "RPBE": -3.639}, {"member": "fcc Co(100)", "RPBE": -4.865, "r²SCAN+rVV10": -4.445}, {"member": "Ni(100)", "RPBE": -5.192, "r²SCAN+rVV10": -5.344}, {"member": "Cu(100)", "r²SCAN+rVV10": -3.45, "PBEsol": -4.133, "RPBE": -3.079}, {"member": "Rh(100)", "note": "Its own record lists a doubt.", "r²SCAN+rVV10": -6.698, "PBEsol": -7.509, "RPBE": -6.311}, {"member": "Pd(100)", "note": "Its own record lists a doubt, and the adatom is only metastable on the surface. A rearranged structure has an adsorption energy of -8.11 eV in PBEsol.", "PBEsol": -7.672, "r²SCAN+rVV10": -6.667, "RPBE": -6.397}, {"member": "Ag(100)", "r²SCAN+rVV10": -2.795, "PBEsol": -3.411, "RPBE": -2.494}, {"member": "Ir(100)", "r²SCAN+rVV10": -7.28, "PBEsol": -7.986, "RPBE": -6.821}, {"member": "Pt(100)", "note": "Its own record lists a doubt, and the adatom is only metastable on the surface.", "r²SCAN+rVV10": -7.767, "PBEsol": -8.446, "RPBE": -7.252}, {"member": "Au(100)", "note": "Its own record lists a doubt, and the adatom is only metastable on the surface. A rearranged structure has an adsorption energy of -5.16 eV in r²SCAN+rVV10.", "r²SCAN+rVV10": -4.454, "PBEsol": -5.167, "RPBE": -4.116}], "agreement": {"margin": 0.02, "all methods": {"on_each_member's_sign": {"agree": 10, "disagree": 0}, "on_each_pair's_order": {"agree": 43, "disagree": 1, "too_close_to_tell": 1}}, "RPBE against r²SCAN+rVV10": {"on_each_member's_sign": {"agree": 10, "disagree": 0}, "on_each_pair's_order": {"agree": 43, "disagree": 1, "too_close_to_tell": 1}, "mean_difference": 0.222, "mean_absolute_difference_as_percent_of_the_mean_size": 6.4, "mean_absolute_difference_in_changes_between_members_as_percent_of_their_mean_size": 15.0}, "PBEsol against r²SCAN+rVV10": {"on_each_member's_sign": {"agree": 8, "disagree": 0}, "on_each_pair's_order": {"agree": 27, "disagree": 1}, "mean_difference": -0.766, "mean_absolute_difference_as_percent_of_the_mean_size": 14.4, "mean_absolute_difference_in_changes_between_members_as_percent_of_their_mean_size": 6.5}}}]}